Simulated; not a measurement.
{"formula": "In2MoTeO8", "space_group": "Cmmm", "property": "Bader charges", "method": {"name": "r²SCAN, with Bader's analysis of the density", "program": "our DFT code", "known_error": "In our tests on over 100 crystals, our DFT code's and VASP's mean charges of an element differed by 0.01 e in the median, and by about 0.3 e at most, in perchlorates, where our DFT code's match a calculation with all the electrons."}, "notes": ["Sites are numbered by element in the order of the structure's list, and are given only where an element's atoms differ by 0.05 e or more.", "A Bader charge is not an oxidation state: in a salt it's usually smaller, and in an alloy it also counts how the atoms share the space.", "Our own script averages the atoms' charges, and gives any maximum of the density on a bond between two like atoms of a non-metal or metalloid to those atoms.", "Electrons between the atoms, as in an electride, count as an atom's unless the density has a maximum there.", "The values leave out spin–orbit coupling."], "caution": "The crystal's structure or ground state is in some doubt; see the notes after the results.", "structure": {"cell": {"a": 6.697, "b": 6.885, "c": 6.438}, "sites": [["In", "4k", 0, 0, 0.247], ["Mo", "2b", 0.5, 0, 0], ["Te", "2c", 0.5, 0, 0.5], ["O", "4g", 0.2154, 0, 0], ["O", "4h", 0.203, 0, 0.5], ["O", "8n", 0, 0.3183, 0.243]], "relaxed_in": "r²SCAN", "starting_structure": "a calculated one from the Alexandria database"}, "values": {"mean_charges_e": {"In": 2.04, "Mo": 2.58, "Te": 2.88, "O": -1.19}, "charges_of_unlike_sites_e": {"O1": -1.18, "O2": -1.25, "O3": -1.17}, "mean_basin_volumes_Å3": {"In": 11.4, "Mo": 9.9, "Te": 11.3, "O": 13.1}}, "ground_state": {"method": "r²SCAN", "program": "our DFT code", "energy_above_hull_meV_per_atom": 91, "magnetic_order": "none"}, "notes_on_the_results": {"notes": ["The remaining notes are on the crystal's structure and ground state.", "The ground state's bands, in r²SCAN, touch or overlap only slightly, and that functional can close a real gap."]}, "run_times": {"this_property": ["Our DFT code, r²SCAN single point with Bader charges (12 atoms, 600 k-points): 42 s on 4 vCPUs (AMD EPYC)."]}}